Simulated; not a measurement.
{"formula": "CsPuVI6", "space_group": "P312", "property": "orbital make-up of the electronic states", "method": {"name": "r²SCAN+U (U = 1 eV on Pu and 1 eV on V), with Löwdin's projections of the states", "program": "dft", "known_error": "We haven't tested it with a U on an f shell, and without a U another choice of orbitals often changes a share by 10 to 60% of itself, and typically moves a centre by 0.1 eV, or by 0.3 for an early metal's d and 0.7 for a metal's p."}, "notes": ["The DFT code projects the states on free atoms' orbitals, made orthogonal by Löwdin's method, and our own script averages over energy, so counts and shares are approximate.", "A shell's centre is the mean energy of the middle 80% of its filled states, over all its element's atoms, and its marks are the means around their 10% and 90% points. Its count includes its share of the bonds, so a formally empty shell has one too.", "Energies are from the valence-band top, and states are counted down to −12 eV, or −17 for Cs 5p, Pu 6d, V 3d and I 5p. A shell may have gaps between its marks, so its centre is a mean and needn't be a level. Weight in a distant band can pull a mark far out, and the centre too.", "The U lowers the filled states of the shell that it acts on and raises the empty ones, so these figures depend on its size.", "In reality the 5f states of Pu are much changed by spin–orbit coupling and by correlation, which are left out, so their figures are only a rough guide.", "The shares of the highest filled and the lowest empty state are means over any states that are degenerate with them. Those within 0.3 eV can differ, since a flatter band nearby can outweigh that state.", "The rest of the states lies in shells that aren't named, such as most elements' outer s, or in no orbital, as between the atoms. Most metals' empty p shells aren't projected on, so their neighbours' counts and shares take in part of that weight.", "The empty d shell of Cs isn't projected on, so the other atoms' shares take in part of that weight.", "The d shell of Pu is wide enough to take in part of the neighbours' states, so its weight in the filled states can be too high.", "These states are calculated without spin–orbit coupling, which would split Cs 5p and I 5p.", "The remaining notes are on the crystal's structure and ground state.", "In our tests on five chlorides and bromides, the gap in r²SCAN with a U was up to 1.5 eV too narrow.", "r²SCAN+U can choose the wrong magnetic order, or give one to a crystal that really has none."], "caution": "The crystal's structure or ground state is in some doubt; see the notes after the results.", "values": {"filled_shells": {"Cs 5p": {"electrons_per_atom": 6.0, "centre_eV": -8.15, "lower_mark_eV": -8.2, "upper_mark_eV": -8.1}, "Pu 6d": {"electrons_per_atom": 2.0, "centre_eV": null, "lower_mark_eV": null, "upper_mark_eV": -1.3}, "Pu 5f": {"electrons_per_atom": 5.3, "centre_eV": -1.12, "lower_mark_eV": -2.1, "upper_mark_eV": -0.5}, "V 3d": {"electrons_per_atom": 3.7, "centre_eV": -0.67, "lower_mark_eV": -2.4, "upper_mark_eV": 0.0}, "I 5p": {"electrons_per_atom": 5.4, "centre_eV": -1.86, "lower_mark_eV": -3.0, "upper_mark_eV": -0.9}}, "shares_within_0.3_eV_of_the_valence_band_top_percent": {"V 3d": 74, "I 5p": 21, "Pu 5f": 3, "Pu 6d": 1, "the rest": 1}, "shares_within_0.3_eV_of_the_conduction_band_bottom_percent": {"Pu 5f": 90, "I 5p": 8, "V 3d": 1, "the rest": 1}, "shares_of_the_highest_filled_state_percent": {"V 3d": 71, "I 5p": 25, "Pu 5f": 2, "Pu 6d": 1}, "shares_of_the_lowest_empty_state_percent": {"Pu 5f": 92, "I 5p": 5, "V 3d": 1, "the rest": 1}, "other_spins_edge_below_the_valence_band_top_eV": 0.82, "other_spins_edge_above_the_conduction_band_bottom_eV": 1.75, "top_and_bottom_have_opposite_spins": false}, "structure": {"cell": {"a": 7.72, "c": 8.786}, "sites": [["Cs", "1a", 0, 0, 0], ["Pu", "1d", "1/3", "2/3", 0.5], ["V", "1f", "2/3", "1/3", 0.5], ["I", "6l", 0.3711, 0.0216, 0.6939]], "relaxed_in": "r²SCAN+U (U = 1 eV on Pu and 1 eV on V)", "starting_structure": "a calculated one from the Alexandria database"}, "ground_state": {"method": "r²SCAN+U", "program": "dft", "energy_above_hull_meV_per_atom": 31, "magnetic_order": "ferromagnetic", "kind_of_order_is_decided_in_this_method": false}, "notes_on_the_results": {"notes": ["Part of Pu 6d lies far down, among the s bands, which pull its lower mark down to −12.0 eV, and can pull its centre too, which comes out at −3.88 eV, so neither is given as a value.", "The highest energy at which Cs 5p holds most of the states is −8.09 eV, and the next band begins 4.35 eV above that.", "The remaining notes are on the crystal's structure and ground state.", "The ground state's moments on plutonium are the spins alone, without the orbital moments that spin–orbit coupling brings. The real moments on plutonium, and their order, may be quite different, or they may vanish.", "The magnetic order is undecided, since the lowest states are too close to rank with confidence.", "An order of the f orbitals shifts atoms by up to 0.02 Å, which is averaged out in the structure that is given.", "The electrons with a U may settle in several states, and this is the lowest that a search found in this cell."]}, "run_times": {"this_property": ["r²SCAN+U single point with density of states (9 atoms, 48 k-points, 567-point k-mesh for the density of states, spin-polarised): 3.3 min on 16 vCPUs (Intel Xeon)."]}}